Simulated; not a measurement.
{"series": "Selective deposition: a molecule's loss from a layer of Hacac [acetylacetone (enol)] on bare Ru(0001), by each co-reactant", "what_changes": "the co-reactant", "about": "These values are gathered from the members' own records, and the series may have further members that aren't given here. A pair of members is compared in the methods that have both. The methods disagree on it if two put it in opposite orders, each by more than any stated margin, and it's otherwise too close to tell if one is within that margin. Signs are counted likewise. A percentage is null where the mean size is within the margin. Agreement between methods doesn't show that they're right.", "quantities": [{"quantity": "the energy of the fastest reaction's top, from the reactants, in eV", "methods_and_checks": ["Each member is the first loss from one small, full layer, of a molecule from its better-held half (or of the nearest pairs, for a disulfide). A molecule's going back as it came is left out of the losses by heat. Which sorts were searched depends on what lies near those molecules, such as a proton of the face's, so a difference between members may be their packings' doing. A lower path, or another reaction altogether, may exist. Plane-wave PAW DFT on slabs in the DFT code. Learned potentials proposed the structures, r²SCAN+rVV10 converged them, and any other method is a single point on those. Energies have no zero-point terms. The fastest of the searched reactions is taken for each member, by transition-state theory at 250 °C and 10 Pa, so its sort can change along the series. No rate can exceed the gas's collisions with a site. A star marks what is bound to the surface, and an amorphous face is one small patch, whose sites may not be typical. A product can fall back until its by-product leaves, or until a further step uses it up, which is assumed to take a second. An H atom that splits off an arriving molecule on a metal is assumed not to return. This method's transition states missed our check against measurements: r²SCAN+rVV10 put 18 of 19, mostly of small molecules on silicon and metals, lower against the gas than experiments do, and was off by 0.38 eV on average (76% of their mean size, or 3.7 decades in a rate at 250 °C), and rev-vdW-DF2 by 0.30 eV (59%). A second check judged r²SCAN+rVV10's mean errors by pass marks that we fixed beforehand. Its measurements are mostly of small molecules, and its desorptions mostly of weakly bound ones, near 200 K. The 55 free-energy barriers to desorption from metals were 22% off, mostly too high, which passes, but is no better than guessing one value for all (rev-vdW-DF2 was 30% off, mostly too low, and misses). Without Au and Ag r²SCAN+rVV10's error is 32%, which would miss. The 31 on bare oxides and graphite were 18% off, which passes (rev-vdW-DF2 was 29% off, and misses). The 20 prefactors of desorption were 1.5 decades off, mostly too high, which only just passes, but is no better than guessing one value for all. The 16 free-energy barriers to a first reaction on metals were 26% off, mostly too low, which misses (rev-vdW-DF2 was 26% off, mostly too low, and misses). The 14 free-energy barriers to a layer's decomposition on metals were 51% off, mostly too high, which misses, and is no better than guessing one value for all (rev-vdW-DF2 was 50% off, and misses). The worst was four times too high, in a perfect layer that left its fragments no free site, and 3 more layers gave no value. The 10 chances that a precursor reacts at a collision were 4.2 decades off, too high in 8, which misses, and is no better than guessing one value for all (rev-vdW-DF2 was 4.0 decades off, too high in 8, and misses). About half of those references are our estimates from the dose that saturates a face, whereas the calculation is for its best site. The 12 chances that H₂ or CH₄ reacts at a collision with a metal were 1.6 decades off, too high in 12, which passes (rev-vdW-DF2 was 1.0 decades off, too high in 10, and passes). The 43 full layers' densities were 27% off, which misses. On metals the outcome was right for 42 of 43 molecules that react on heating, and 18 of 27 that leave whole, which misses. Another 5 of its slowest cases hadn't ended. No rate was checked for a precursor of Mo, Ru or Hf, on a native oxide, or for any precursor on a layer. These are calculated steps on ideal slabs, and no forecast of whether or where a film grows, even where the methods agree. A rule that we built on such steps called 22 of 50 published cases of selective deposition rightly (44%), where always saying “no selectivity” gets 25."], "members": [{"member": "H₂O [water]", "note": "C₅H₇O₂* + H₂O → Hacac + OH*. A stretch of its way has no located saddle, and a higher one may lie there. In r²SCAN+rVV10 its products lie 1.00 eV above that top, which can matter more to its rate. Its cell is the wider one. The layer is crowded, in that its weakest molecule gains 1.2 eV less than a lone one in r²SCAN+rVV10. Any one molecule's loss can relieve that, so a fast loss may only thin the layer. ", "r²SCAN+rVV10": 0.2, "rev-vdW-DF2": 0.28, "optB88-vdW": 0.21}, {"member": "NH₃ [ammonia]", "note": "C₅H₇O₂* + NH₃ → Hacac + NH₂*. A stretch of its way has no located saddle, and a higher one may lie there. In r²SCAN+rVV10 its products lie 0.55 eV above that top, which can matter more to its rate. Its cell is the wider one. The layer is crowded, in that its weakest molecule gains 1.2 eV less than a lone one in r²SCAN+rVV10. Any one molecule's loss can relieve that, so a fast loss may only thin the layer. ", "r²SCAN+rVV10": 0.66, "rev-vdW-DF2": 0.7, "optB88-vdW": 0.63}], "agreement": {"margin": 0.03, "all methods": {"on_each_member's_sign": {"agree": 2, "disagree": 0}, "on_each_pair's_order": {"agree": 1, "disagree": 0}}, "rev-vdW-DF2 against r²SCAN+rVV10": {"on_each_member's_sign": {"agree": 2, "disagree": 0}, "on_each_pair's_order": {"agree": 1, "disagree": 0}, "mean_difference": 0.06, "mean_absolute_difference_as_percent_of_the_mean_size": 14.0, "mean_absolute_difference_in_changes_between_members_as_percent_of_their_mean_size": 8.7}, "optB88-vdW against r²SCAN+rVV10": {"on_each_member's_sign": {"agree": 2, "disagree": 0}, "on_each_pair's_order": {"agree": 1, "disagree": 0}, "mean_difference": -0.01, "mean_absolute_difference_as_percent_of_the_mean_size": 4.7, "mean_absolute_difference_in_changes_between_members_as_percent_of_their_mean_size": 8.7}}}, {"quantity": "the fastest reaction's barrier from the bound molecule, in eV", "methods_and_checks": ["Each member is the first loss from one small, full layer, of a molecule from its better-held half (or of the nearest pairs, for a disulfide). A molecule's going back as it came is left out of the losses by heat. Which sorts were searched depends on what lies near those molecules, such as a proton of the face's, so a difference between members may be their packings' doing. A lower path, or another reaction altogether, may exist. Plane-wave PAW DFT on slabs in the DFT code. Learned potentials proposed the structures, r²SCAN+rVV10 converged them, and any other method is a single point on those. Energies have no zero-point terms. The fastest of the searched reactions is taken for each member, by transition-state theory at 250 °C and 10 Pa, so its sort can change along the series. No rate can exceed the gas's collisions with a site. A star marks what is bound to the surface, and an amorphous face is one small patch, whose sites may not be typical. A product can fall back until its by-product leaves, or until a further step uses it up, which is assumed to take a second. An H atom that splits off an arriving molecule on a metal is assumed not to return. This method's transition states missed our check against measurements: r²SCAN+rVV10 put 18 of 19, mostly of small molecules on silicon and metals, lower against the gas than experiments do, and was off by 0.38 eV on average (76% of their mean size, or 3.7 decades in a rate at 250 °C), and rev-vdW-DF2 by 0.30 eV (59%). A second check judged r²SCAN+rVV10's mean errors by pass marks that we fixed beforehand. Its measurements are mostly of small molecules, and its desorptions mostly of weakly bound ones, near 200 K. The 55 free-energy barriers to desorption from metals were 22% off, mostly too high, which passes, but is no better than guessing one value for all (rev-vdW-DF2 was 30% off, mostly too low, and misses). Without Au and Ag r²SCAN+rVV10's error is 32%, which would miss. The 31 on bare oxides and graphite were 18% off, which passes (rev-vdW-DF2 was 29% off, and misses). The 20 prefactors of desorption were 1.5 decades off, mostly too high, which only just passes, but is no better than guessing one value for all. The 16 free-energy barriers to a first reaction on metals were 26% off, mostly too low, which misses (rev-vdW-DF2 was 26% off, mostly too low, and misses). The 14 free-energy barriers to a layer's decomposition on metals were 51% off, mostly too high, which misses, and is no better than guessing one value for all (rev-vdW-DF2 was 50% off, and misses). The worst was four times too high, in a perfect layer that left its fragments no free site, and 3 more layers gave no value. The 10 chances that a precursor reacts at a collision were 4.2 decades off, too high in 8, which misses, and is no better than guessing one value for all (rev-vdW-DF2 was 4.0 decades off, too high in 8, and misses). About half of those references are our estimates from the dose that saturates a face, whereas the calculation is for its best site. The 12 chances that H₂ or CH₄ reacts at a collision with a metal were 1.6 decades off, too high in 12, which passes (rev-vdW-DF2 was 1.0 decades off, too high in 10, and passes). The 43 full layers' densities were 27% off, which misses. On metals the outcome was right for 42 of 43 molecules that react on heating, and 18 of 27 that leave whole, which misses. Another 5 of its slowest cases hadn't ended. No rate was checked for a precursor of Mo, Ru or Hf, on a native oxide, or for any precursor on a layer. These are calculated steps on ideal slabs, and no forecast of whether or where a film grows, even where the methods agree. A rule that we built on such steps called 22 of 50 published cases of selective deposition rightly (44%), where always saying “no selectivity” gets 25."], "members": [{"member": "H₂O [water]", "note": "C₅H₇O₂* + H₂O → Hacac + OH*. A stretch of its way has no located saddle, and a higher one may lie there. In r²SCAN+rVV10 its products lie 1.00 eV above that top, which can matter more to its rate. Its cell is the wider one. The layer is crowded, in that its weakest molecule gains 1.2 eV less than a lone one in r²SCAN+rVV10. Any one molecule's loss can relieve that, so a fast loss may only thin the layer. ", "r²SCAN+rVV10": 0.85, "rev-vdW-DF2": 0.73, "optB88-vdW": 0.68}, {"member": "NH₃ [ammonia]", "note": "C₅H₇O₂* + NH₃ → Hacac + NH₂*. A stretch of its way has no located saddle, and a higher one may lie there. In r²SCAN+rVV10 its products lie 0.55 eV above that top, which can matter more to its rate. Its cell is the wider one. The layer is crowded, in that its weakest molecule gains 1.2 eV less than a lone one in r²SCAN+rVV10. Any one molecule's loss can relieve that, so a fast loss may only thin the layer. ", "r²SCAN+rVV10": 1.49, "rev-vdW-DF2": 1.36, "optB88-vdW": 1.25}], "agreement": {"margin": 0.03, "all methods": {"on_each_member's_sign": {"agree": 2, "disagree": 0}, "on_each_pair's_order": {"agree": 1, "disagree": 0}}, "rev-vdW-DF2 against r²SCAN+rVV10": {"on_each_member's_sign": {"agree": 2, "disagree": 0}, "on_each_pair's_order": {"agree": 1, "disagree": 0}, "mean_difference": -0.125, "mean_absolute_difference_as_percent_of_the_mean_size": 10.7, "mean_absolute_difference_in_changes_between_members_as_percent_of_their_mean_size": 1.6}, "optB88-vdW against r²SCAN+rVV10": {"on_each_member's_sign": {"agree": 2, "disagree": 0}, "on_each_pair's_order": {"agree": 1, "disagree": 0}, "mean_difference": -0.205, "mean_absolute_difference_as_percent_of_the_mean_size": 17.5, "mean_absolute_difference_in_changes_between_members_as_percent_of_their_mean_size": 10.9}}}, {"quantity": "the fastest reaction's effective free-energy barrier G at 250 °C and 10 Pa, in eV, such that its rate for a site is (kT/h) exp(−G/kT)", "methods_and_checks": ["Each member is the first loss from one small, full layer, of a molecule from its better-held half (or of the nearest pairs, for a disulfide). A molecule's going back as it came is left out of the losses by heat. Which sorts were searched depends on what lies near those molecules, such as a proton of the face's, so a difference between members may be their packings' doing. A lower path, or another reaction altogether, may exist. Plane-wave PAW DFT on slabs in the DFT code. Learned potentials proposed the structures, r²SCAN+rVV10 converged them, and any other method is a single point on those. Energies have no zero-point terms. The fastest of the searched reactions is taken for each member, by transition-state theory at 250 °C and 10 Pa, so its sort can change along the series. No rate can exceed the gas's collisions with a site. A star marks what is bound to the surface, and an amorphous face is one small patch, whose sites may not be typical. A product can fall back until its by-product leaves, or until a further step uses it up, which is assumed to take a second. An H atom that splits off an arriving molecule on a metal is assumed not to return. This method's transition states missed our check against measurements: r²SCAN+rVV10 put 18 of 19, mostly of small molecules on silicon and metals, lower against the gas than experiments do, and was off by 0.38 eV on average (76% of their mean size, or 3.7 decades in a rate at 250 °C), and rev-vdW-DF2 by 0.30 eV (59%). A second check judged r²SCAN+rVV10's mean errors by pass marks that we fixed beforehand. Its measurements are mostly of small molecules, and its desorptions mostly of weakly bound ones, near 200 K. The 55 free-energy barriers to desorption from metals were 22% off, mostly too high, which passes, but is no better than guessing one value for all (rev-vdW-DF2 was 30% off, mostly too low, and misses). Without Au and Ag r²SCAN+rVV10's error is 32%, which would miss. The 31 on bare oxides and graphite were 18% off, which passes (rev-vdW-DF2 was 29% off, and misses). The 20 prefactors of desorption were 1.5 decades off, mostly too high, which only just passes, but is no better than guessing one value for all. The 16 free-energy barriers to a first reaction on metals were 26% off, mostly too low, which misses (rev-vdW-DF2 was 26% off, mostly too low, and misses). The 14 free-energy barriers to a layer's decomposition on metals were 51% off, mostly too high, which misses, and is no better than guessing one value for all (rev-vdW-DF2 was 50% off, and misses). The worst was four times too high, in a perfect layer that left its fragments no free site, and 3 more layers gave no value. The 10 chances that a precursor reacts at a collision were 4.2 decades off, too high in 8, which misses, and is no better than guessing one value for all (rev-vdW-DF2 was 4.0 decades off, too high in 8, and misses). About half of those references are our estimates from the dose that saturates a face, whereas the calculation is for its best site. The 12 chances that H₂ or CH₄ reacts at a collision with a metal were 1.6 decades off, too high in 12, which passes (rev-vdW-DF2 was 1.0 decades off, too high in 10, and passes). The 43 full layers' densities were 27% off, which misses. On metals the outcome was right for 42 of 43 molecules that react on heating, and 18 of 27 that leave whole, which misses. Another 5 of its slowest cases hadn't ended. No rate was checked for a precursor of Mo, Ru or Hf, on a native oxide, or for any precursor on a layer. These are calculated steps on ideal slabs, and no forecast of whether or where a film grows, even where the methods agree. A rule that we built on such steps called 22 of 50 published cases of selective deposition rightly (44%), where always saying “no selectivity” gets 25."], "members": [{"member": "H₂O [water]", "note": "C₅H₇O₂* + H₂O → Hacac + OH*. A stretch of its way has no located saddle, and a higher one may lie there. In r²SCAN+rVV10 its products lie 1.00 eV above that top, which can matter more to its rate. In r²SCAN+rVV10 that rate is 10^-3.4 s⁻¹. Its cell is the wider one. The layer is crowded, in that its weakest molecule gains 1.2 eV less than a lone one in r²SCAN+rVV10. Any one molecule's loss can relieve that, so a fast loss may only thin the layer. ", "r²SCAN+rVV10": 1.7, "rev-vdW-DF2": 1.52, "optB88-vdW": 1.45}, {"member": "NH₃ [ammonia]", "note": "C₅H₇O₂* + NH₃ → Hacac + NH₂*. A stretch of its way has no located saddle, and a higher one may lie there. In r²SCAN+rVV10 its products lie 0.55 eV above that top, which can matter more to its rate. In r²SCAN+rVV10 that rate is 10^-5.1 s⁻¹. Its cell is the wider one. The layer is crowded, in that its weakest molecule gains 1.2 eV less than a lone one in r²SCAN+rVV10. Any one molecule's loss can relieve that, so a fast loss may only thin the layer. ", "r²SCAN+rVV10": 1.88, "rev-vdW-DF2": 1.92, "optB88-vdW": 1.84}], "agreement": {"margin": 0.05, "all methods": {"on_each_member's_sign": {"agree": 2, "disagree": 0}, "on_each_pair's_order": {"agree": 1, "disagree": 0}}, "rev-vdW-DF2 against r²SCAN+rVV10": {"on_each_member's_sign": {"agree": 2, "disagree": 0}, "on_each_pair's_order": {"agree": 1, "disagree": 0}, "mean_difference": -0.07, "mean_absolute_difference_as_percent_of_the_mean_size": 6.1, "mean_absolute_difference_in_changes_between_members_as_percent_of_their_mean_size": 122.2}, "optB88-vdW against r²SCAN+rVV10": {"on_each_member's_sign": {"agree": 2, "disagree": 0}, "on_each_pair's_order": {"agree": 1, "disagree": 0}, "mean_difference": -0.145, "mean_absolute_difference_as_percent_of_the_mean_size": 8.1, "mean_absolute_difference_in_changes_between_members_as_percent_of_their_mean_size": 116.7}}}]}